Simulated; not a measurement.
{"formula": "LaPdSb", "space_group": "F-43m", "property": "band gap", "method": {"name": "HSE06, without phonons or spin–orbit coupling, but for the values that name the coupling", "program": "dft", "known_error": "In our tests on nine compounds of Pd, Pt or Ir without moments, none an oxide, fluoride or chloride, HSE06 missed the measured gap by 0.3 eV on average, either way."}, "notes": ["HSE06's band edges were sought on its k-mesh, at points where the ground state's bands lie at or near their edges, and where its own levels pointed to a narrower gap. So a place that symmetry doesn't fix is usually taken from those bands, and is only rough.", "The change that spin–orbit coupling makes to the gap is from HSE06 made self-consistent with it.", "Coordinates of k are in the reciprocal axes of the conventional cell."], "caution": "The crystal's structure or ground state is in some doubt; see the notes after the results.", "structure": {"cell": {"a": 6.798}, "sites": [["La", "4a", 0, 0, 0], ["Pd", "4c", 0.25, 0.25, 0.25], ["Sb", "4b", 0.5, 0.5, 0.5]], "relaxed_in": "r²SCAN+rVV10", "starting_structure": "a calculated one from the Alexandria database"}, "values": {"band_gap_eV": 0.6, "gap_type": "indirect", "valence_top_at": "Γ", "conduction_bottom_at": "near k = (0.75, 0, 0)", "least_direct_gap_eV": 1.35, "least_direct_gap_at": "Γ", "band_gap_with_spin_orbit_eV": 0.49, "least_direct_gap_with_spin_orbit_eV": 1.12}, "ground_state": {"method": "r²SCAN+rVV10", "program": "dft", "energy_above_hull_meV_per_atom": 32, "band_gap_eV": 0.44, "band_gap_with_spin_orbit_eV": 0.35, "magnetic_order": "none"}, "notes_on_the_results": {"notes": ["The remaining notes are on the crystal's structure and ground state.", "The crystal lies 32 meV per atom above another structure of this formula, one from the Materials Project in space group P6_3/mmc."]}, "run_times": {"this_property": ["HSE06 single point with band energies, 2 runs (3 atoms): 6 s (4×4×4 k-mesh, bands at 1 k-point) and 12 s (6×6×6 k-mesh, bands at 2 k-points) on 16 vCPUs (AMD EPYC).", "HSE06+SOC single point with band energies (3 atoms, 4×4×4 k-mesh, bands at 1 k-point): 24 s on 16 vCPUs (AMD EPYC).", "Together these used 11 vCPU-minutes."]}}